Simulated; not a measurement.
{"formula": "Tl2CeP2S7", "space_group": "P2_1/c", "property": "relaxed structure and ground state", "method": {"name": "OFR2", "program": "VASP 6.6.1", "in_general": "The crystal is relaxed with density functional theory in VASP, a plane-wave PAW code, using OFR2, a meta-GGA functional that takes the density's Laplacian in place of the orbitals' kinetic energy, with spin. DFT starts from a learned potential's guess (PET-MAD or PET-OMat) where that lies near the starting structure, and from the starting structure too where the guess goes far. A few collinear magnetic orders are tried wherever a moment survives, and the relaxation keeps the starting symmetry unless such an order lowers it. All this is at 0 K, for perfectly ordered crystals, without zero-point energy, spin–orbit coupling, a Hubbard U or long-range dispersion forces. VASP gives the energies, forces and stresses, and our own optimiser moves the atoms and the cell, with the stress corrected for the finite cutoff. In our tests 14 of 17 magnets with up to four atoms gave a result, for 4 to 38 core-hours each, and most larger ones hadn't after three hours on 16 CPUs. Its stress missed its energy's slope by enough to move the volumes of elemental H, Mn and Fe by 4 to 5%, and its forces on Zr were noisy by up to 0.08 eV/Å. Two elements that it doesn't take here converged in it to energies that seem too low by over 0.1 eV per atom, and a compound could do the same.", "caveats": ["Spin–orbit coupling, which is left out, may narrow or close this gap. In our tests on 202 insulators with thallium, pooled over methods from PBE and r²SCAN to hybrids and G₀W₀, it took 0.15 eV off the gap in the median, and up to 1.0.", "In our tests this functional took one or more elements, which it isn't run on, to energies that seem too low by over 0.1 eV per atom. A compound could do the same."]}, "values": {"volume_Å3_per_atom": 25.51, "density_g_per_cm3": 4.53, "formation_energy_eV_per_atom": -0.813, "band_gap_eV": 0.61, "least_direct_gap_eV": 0.64, "magnetic_order": "antiferromagnetic", "net_spin_moment_μB_per_formula_unit": 0.0, "largest_atomic_spin_moment_μB": 0.97}, "structure": {"cell": {"a": 9.505, "b": 6.71, "c": 20.272, "beta": 108.7}, "sites": [["Tl", "4e", 0.1981, 0.0115, 0.3212], ["Tl", "4e", 0.2395, 0.5291, 0.4889], ["Ce", "4e", 0.3374, 0.0314, 0.6519], ["P", "4e", 0.026, 0.0111, 0.4509], ["P", "4e", 0.4399, 0.5085, 0.336], ["S", "4e", 0.0554, 0.2421, 0.6031], ["S", "4e", 0.0869, 0.7515, 0.1003], ["S", "4e", 0.2291, 0.0075, 0.7688], ["S", "4e", 0.2499, 0.0323, 0.4835], ["S", "4e", 0.4126, 0.0595, 0.2183], ["S", "4e", 0.4626, 0.7434, 0.4031], ["S", "4e", 0.4897, 0.2434, 0.8965]], "relaxed_in": "OFR2", "starting_structure": "a measured one from the Crystallography Open Database", "before_relaxation": {"space_group": "P2_1/c", "cell": {"a": 9.27, "b": 6.675, "c": 20.486, "beta": 108.41}, "sites": [["Tl", "4e", 0.1752, 0.008, 0.313], ["Tl", "4e", 0.2458, 0.5123, 0.4899], ["Ce", "4e", 0.3383, 0.0226, 0.6518], ["P", "4e", 0.0329, 0.0063, 0.4533], ["P", "4e", 0.4324, 0.5118, 0.3349], ["S", "4e", 0.0519, 0.2447, 0.6005], ["S", "4e", 0.0733, 0.7485, 0.0998], ["S", "4e", 0.2194, 0.0004, 0.7659], ["S", "4e", 0.2609, 0.0204, 0.4885], ["S", "4e", 0.4106, 0.0529, 0.2159], ["S", "4e", 0.4497, 0.7477, 0.3991], ["S", "4e", 0.4736, 0.238, 0.8943]]}}, "measured": ["Measured at 175 K: a = 9.270 Å, b = 6.675 Å, c = 20.486 Å and β = 108.41° (McGuire et al., Chemistry of Materials, 2005; COD 4000520). The relaxed volume is 1.8% larger. In the measured cell, the relaxed fractional coordinates put every atom within 0.23 Å of its measured place."], "notes_on_the_results": {"notes": ["Relaxed Tl₂CeP₂S₇: space group P2_1/c, 48 atoms in the primitive cell, 25.51 Å³ per atom, 4.53 g/cm³", "Neighbours: Tl1 has 7 S at 3.10 to 3.68 Å [2 more S at 3.88 to 3.90 Å]. Tl2 has 10 S at 3.20 to 3.92 Å [2 more S at 4.44 to 4.45 Å]. Ce has 8 S at 2.87 to 3.24 Å. P1 has 3 S (1 at 2.02, 1 at 2.03 and 1 at 2.04 Å) and 1 P at 2.20 Å. P2 has 4 S (1 at 2.03, 2 at 2.05 and 1 at 2.07 Å). S1 has 1 P at 2.04 Å, 1 Ce at 2.91 Å and 3 Tl (1 at 3.22, 1 at 3.66 and 1 at 3.84 Å). S2 and S3 have 1 P at 2.03 Å, 1 Ce at 2.87 to 2.96 Å and 2 Tl at 3.39 to 3.68 Å. S4 and S6 have 1 P at 2.02 to 2.05 Å, 3 Tl at 3.10 to 3.49 Å and 1 Ce at 2.92 to 3.24 Å. S5 has 1 P at 2.07 Å, 2 Ce at 2.99 and 3.04 Å and 1 Tl at 3.37 Å. S7 has 1 P at 2.05 Å, 1 Ce at 2.90 Å and 2 Tl at 3.16 and 3.20 Å. The shortest Ce–P distance is 3.43 Å and Tl–P 3.51 Å.", "Formation energy: −0.813 eV per atom, from hcp Tl (space group P6_3/mmc), fcc Ce (space group Fm-3m), black P (space group Cmce; measured enthalpies usually start from red P or else from white P, which lies higher) and orthorhombic S₈ (space group Fddd).", "Ce's 4f electrons are in the valence. Functionals often place such levels poorly, and we haven't tested OFR2 on them.", "Magnetism: antiferromagnetic, with no net moment. Spins are opposed in all of the Ce–Ce pairs at 5.36 Å and in none at 6.71 Å. The spins form alternating (001) layers, 3.8 to 5.8 Å apart. The moments within atomic spheres, whose radii are about 0.4 of each atom's shortest bond and so grow with it, are Ce ±0.97 μB. A doubled cell would be over our limit of 80 atoms, so spins that are one cell apart were parallel in every start.", "This is the lowest state found from four collinear starts. On the structure relaxed from parallel spins, rougher runs with fewer k-points give the states these energies in meV per Ce, by the share of Ce–Ce pairs that are opposed: this order (all at 5.36 Å and all at 7.35 Å), −5.8; none at 5.36 Å and all at 7.35 Å, −5.6; parallel, 0; no moments, +504. In the list, the state at +504 is a metal.", "Band gap (OFR2): 0.61 eV, indirect, from the zone-boundary point k = (0, 0.5, 0) to the zone-boundary point k = (0.5, 0, 0). The least direct gap is 0.64 eV, at the zone-boundary point k = (0.5, 0, 0). Spin–orbit coupling, which is left out, may narrow or close this gap. In our tests on 202 insulators with thallium, pooled over methods from PBE and r²SCAN to hybrids and G₀W₀, it took 0.15 eV off the gap in the median, and up to 1.0. Here k is in the reciprocal axes of the conventional cell."]}, "run_times": {"this_calculation": ["The learned potential PET-MAD, first guess at the structure, which DFT may not use (48 atoms): 18 s on 4 vCPUs (AMD EPYC).", "VASP, OFR2 single point, 5 runs (48 atoms, light settings): from 13 min (8 k-points) to 2.3 h (8 k-points, spin-polarised) on 16 vCPUs (AMD EPYC), summing to 4.8 h.", "VASP, OFR2 single point (48 atoms, 32 k-points, spin-polarised): 2.2 h on 32 vCPUs (AMD EPYC).", "The learned potential PET-OMat, finite-difference Hessian to precondition DFT's relaxation, 3 runs (48 atoms): 22 to 28 s each on 4 vCPUs (AMD EPYC), summing to 72 s.", "VASP, OFR2 relaxation, 2 runs (48 atoms, spin-polarised): 4.2 h (24 k-points, 3 steps) and 6.7 h (8 k-points, 8 steps) on 32 vCPUs.", "VASP, OFR2 relaxation, unfinished (48 atoms, 24 k-points, spin-polarised): 5.0 h on 32 vCPUs (AMD EPYC).", "VASP, OFR2 single point with band energies (48 atoms, 24 k-points, bands at 74 k-points, spin-polarised): 4.7 h on 32 vCPUs (AMD EPYC).", "Together these used 808 vCPU-hours."]}}